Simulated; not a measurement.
{"formula": "Sr3Mn2WO9", "space_group": "P-3m1", "property": "surface energy and work function", "of": {"face": "(0 0 0 1)", "terminations": ["Mn, with SrO3 at 1.08 Å beneath it as cut", "Sr, with 3 O at 0.17 Å beneath it as cut"]}, "method": {"name": "r²SCAN on a slab", "program": "dft"}, "notes": ["The cut breaks 22.5 Sr–O (2.68 to 2.79 Å) and 11.2 Mn–O (2.06 Å) bonds per nm², for the two new faces together.", "The slab's two sides differ, so its energy and stress are their means, and any pair of numbers is in the order of the terminations.", "The slab is bare and stoichiometric. A learned potential (PET-OMat) chose its cut and starting positions, from which r²SCAN relaxed it, with its middle held.", "The values leave out spin–orbit coupling.", "The remaining notes are on the crystal's structure and ground state.", "Without a U, r²SCAN can turn an insulating oxide or halide with moments into a metal.", "r²SCAN can give a metal moments that are too large, or that the real one lacks, and can choose the wrong order."], "caution": "Some of these results are doubtful; see the notes after them.", "values": {"mean_surface_energy_J_per_m2": null, "work_function_eV": null}, "structure": {"cell": {"a": 5.55, "c": 6.84}, "sites": [["Sr", "1a", 0, 0, 0], ["Sr", "2d", "1/3", "2/3", 0.3144], ["Mn", "2d", "1/3", "2/3", 0.8428], ["W", "1b", 0, 0, 0.5], ["O", "3e", 0.5, 0, 0], ["O", "6i", 0.1625, 0.8375, 0.6613]], "relaxed_in": "r²SCAN", "starting_structure": "a calculated one from the Alexandria database", "slab": {"atoms": 30, "thickness_A": 13.7, "surface_cell": {"a": 5.55, "b": 5.55, "gamma": 120.0}}}, "ground_state": {"method": "r²SCAN", "program": "dft", "energy_above_hull_meV_per_atom": 0, "magnetic_order": "ferromagnetic", "kind_of_order_is_decided_in_this_method": false}, "notes_on_the_results": {"notes": ["The slab, or the cell that it's set against, may not have kept the crystal's state of spins and orbitals. So its figures are unreliable, and none is given as a value.", "In r²SCAN+U (U = 1.7 eV on Mn and 3 eV on W) the crystal is a metal. Here it's relaxed and cut without the U, since our slabs can't be started from the orbitals that it fills with one. The slab's d or f electrons may still have settled in other orbitals than the crystal's, which isn't checked directly.", "The remaining notes are on the crystal's structure and ground state.", "The magnetic order is undecided, since the lowest states are too close to rank with confidence.", "The Mn ions lie on a symmetry axis and, by a rough count from the net moment, may have their d level partly filled, and no run started from a Jahn–Teller distortion that alternates from ion to ion. So r²SCAN could have missed a gap that needs such a distortion, or an order of the orbitals or charges."], "on_the_method": {"known_error": "None applies, since it gives no value."}}, "run_times": {"this_property": ["The learned potential PET-OMat, first guess at the structure, which DFT may not use (15 atoms): 9 s on 4 vCPUs (AMD EPYC).", "The learned potential PET-OMat, screening and relaxations of candidate slabs, 3 runs (at most 96 atoms): from 61 s (1 face) to 6.5 min (12 faces) on 16 vCPUs (AMD EPYC), summing to 12 min.", "r²SCAN relaxation in a fixed cell, 4 runs (spin-polarised, cell with vacuum): from 4.4 min (30 atoms, 49 k-points, 7 steps) to 36 min (60 atoms, 28 k-points, 8 steps) on 16 vCPUs, summing to 91 min.", "r²SCAN single point, 8 runs (spin-polarised): from 44 s (15 atoms, 10×10×10 k-mesh) to 16 min (60 atoms, 60 k-points, cell with vacuum) on 16 vCPUs, summing to 52 min.", "r²SCAN single point with band energies (60 atoms, 60 k-points, bands at 18 k-points, spin-polarised, cell with vacuum): 18 min on 16 vCPUs (AMD EPYC).", "Together these used 46 vCPU-hours.", "These runs were for 4 cuts of its faces together."]}}